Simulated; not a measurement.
{"formula": "Sc3Cu2Al4", "space_group": "C2/m", "property": "optical response and colour of a metal", "method": {"name": "r²SCAN", "program": "dft", "known_error": "In our tests on 21 metals, its reflectance near 633 nm missed the measured one by 4 percentage points in the median, but by 19 to 28 in copper, TiN and AuAl₂, and in an earlier test by 38 in VN."}, "notes": ["The spectrum is that of independent particles, without local fields or spin–orbit coupling. The free electrons' damping isn't calculated, but taken as 0.1 eV. The transitions between bands are smeared by 0.1 eV, and their lifetimes, which would smooth peaks and dips, are left out.", "A reflectance is a flat surface's at normal incidence, and the colour is that of its mirror reflection in daylight. They and ε are means over polarisations. The film is free-standing and has that mean ε, and the sunlight is AM1.5G. The sphere is far smaller than the wavelength, and a value for a range is a mean over photon energy. The dip is the lowest clear local minimum from 390 to 750 nm, and its place is only rough.", "r²SCAN puts the filled d bands of Cu too high, so any transitions from them begin too low, in a true metal by some tenths of an eV.", "The lowest plasmon is taken as the first energy at which ε₁ rises through zero with an ε₂ under 2, or under 5 if that zero is sharp. The strongest peak of energy loss can lie far higher. Over 8 eV ε₁ often grazes zero, so the plasmon can be many eV wide, and another zero could have counted. Its energy hasn't been tested against measurement."], "structure": {"cell": {"a": 9.879, "b": 4.345, "c": 8.153, "beta": 116.65}, "sites": [["Sc", "2a", 0, 0, 0], ["Sc", "4i", 0.3321, 0, 0.3389], ["Cu", "4i", 0.3963, 0, 0.7263], ["Al", "4i", 0.0474, 0, 0.3748], ["Al", "4i", 0.2766, 0, 0.9329]], "relaxed_in": "r²SCAN", "starting_structure": "a calculated one from the Alexandria database"}, "values": {"unscreened_plasma_energy_of_free_electrons_eV": 3.91, "least_unscreened_plasma_energy_over_polarisations_eV": 3.39, "polarisation_of_plasmon_and_onset": "in the direction in which the crystal conducts best", "lowest_plasmon_eV": 14.45, "interband_onset_eV": null, "reflectance_percent": {"450 nm": 37, "550 nm": 46, "633 nm": 52, "650 nm": 54}, "permittivity_at_633_nm": {"ε1": -3.3, "ε2": 12}, "dip_in_reflectance": {"wavelength_nm": 440, "reflectance_percent": 36}, "interband_ε2": {"0.5 eV": 76, "0.75 eV": 38, "1 eV": 29, "1.25 eV": 27, "1.5 eV": 19, "2 eV": 12, "3 eV": 10, "5 eV": 11}, "plasmonic_quality_−ε1/ε2_at_633_nm": 0.27, "colour_CIELAB": {"L*": 74, "a*": 2, "b*": 10, "C*": 11}, "sunlight_absorbed_by_an_opaque_piece_percent": 43, "daylight_through_a_10_nm_film_percent": 38, "width_of_hyperbolic_range_eV": 0.0, "absorption_of_a_small_sphere_in_water_um2_per_um3": {"400 to 700 nm": 20, "700 to 1350 nm": 6.1}, "mean_interband_ε2_from_800_to_2500_nm": 34}, "ground_state": {"method": "r²SCAN", "program": "dft", "energy_above_hull_meV_per_atom": 54, "magnetic_order": "none"}, "notes_on_the_results": {"notes": ["The free electrons' plasma energy is 3.91 eV (4.4 nearly perpendicular to the bc plane, 3.9 at 8° from c and 3.4 along b). The plasmon is given for light polarised in the direction in which the crystal conducts best. That polarisation's ε₁ first rises through zero at 2.68 eV, but with an ε₂ of 6.9 that is too damped to count as a plasmon. The lowest zero that is sharp, or has little loss, is the plasmon at 14.45 eV.", "Up to 8 eV, the mean ε₂ of the transitions between bands has a local peak of 14 at 3.6 eV. For light polarised in the direction in which the crystal conducts best, the ε₂ of the transitions between bands is already over 1 at 0.3 eV, the lowest energy that is looked at, so no onset is given. A clear window, in which it stays under 1 just above the plasmon, is looked for only where the plasmon lies under 5 eV.", "At 633 nm, by axis, ε is −7.6 + 12i at 49° from a, −1.7 + 12i at 22° from c and −0.64 + 13i along b. Depending on the polarisation, the reflectance runs from 48 to 61%, a contrast of 14 points by the unrounded values.", "Between 0.5 and 5 eV, a small sphere of it in water absorbs with its most prominent peak at 2.64 eV, where its cross-section for each volume is 24 μm² per μm³ and ε is −0.78 + 7.2i for the polarisation that absorbs most. By 5 eV that cross-section has risen further, to 49. The sphere's plasmon needs ε₁ near −3.5 and a small ε₂.", "From 2.09 eV to 2.71 eV, ε₁ is negative for one polarisation and positive for another, and that is the widest of several such stretches. But to count as hyperbolic it has to be larger in size than ε₂ in both, and no such range is 0.05 eV wide. Within that stretch it comes nearest at 2.54 eV, where ε is −1.8 + 7.8i at 52° from a and 2.5 + 11i along b."]}, "run_times": {"this_property": ["r²SCAN single point with independent-particle optics (9 atoms, 400 k-points, 200-point k-mesh for the optics, 105 bands, k·p interpolation between the k-points): 1.8 min on 4 vCPUs (AMD EPYC)."]}}